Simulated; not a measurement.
{"formula": "Mg1.476Ni0.524Si", "space_group": "Fm-3m", "property": "random alloy", "of": {"alloy": "(Mg1-xNix)2Si", "x": 0.262}, "method": {"name": "r²SCAN on a special quasirandom cell of 63 atoms, at 0 K and without the entropy of mixing", "program": "The DFT code, and icet 4.0 for the arrangement", "known_error": "We have no test on such alloys, and in our tests on eight alloys of two metals, the mixing energy missed the measured or fitted one by 17 meV per atom on average, and by 48 in Cu–Au."}, "notes": ["The distances are means over each shared site's 4 nearest atoms in the structure that is given, and leave out any bond that the cell has formed since.", "The formation energy is relative to ferromagnetic fcc Ni, hcp Mg and diamond Si."], "caution": "Some of these results are doubtful; see the notes after them.", "structure": {"cell": {"a": 6.049}, "sites": [[{"Mg": 0.738, "Ni": 0.262}, "8c", 0.25, 0.25, 0.25], ["Si", "4a", 0, 0, 0]], "relaxed_in": "r²SCAN", "starting_structure": "one between the relaxed Mg2Si and Ni2Si, both begun in the structure of Mg2Si, which is a measured one from the Crystallography Open Database"}, "values": {"mixing_energy_meV_per_atom": 133.6, "interaction_parameter_eV_per_shared_site": 1.037, "formation_energy_eV_per_atom": -0.116, "density_g_per_cm3": 2.85, "volume_Å3_per_atom": 18.42, "volume_above_vegards_law_percent": -0.4, "mean_lengths_of_the_given_structures_bonds_Å": {"Mg–Si": 2.78, "Ni–Si": 2.49}}, "ground_state": {"method": "r²SCAN", "program": "dft", "energy_above_hull_meV_per_atom": 206}, "notes_on_the_results": {"notes": ["The cell didn't keep the structure that is given, since its atoms moved up to 1.8 Å from their sites, so its values are those of a distorted form.", "The cell has no gap in r²SCAN, so HSE06 wasn't run.", "Among measured and predicted phases the hull is of MgNiSi (Pnma) and Mg2Si (Fm-3m), and lies 72 meV per atom below the end members in this structure, from which the mixing energy is taken.", "The mixing energy takes the end members on the cell's own k-points, and would be 133.3 meV per atom with them on their usual meshes. In our tests on small cells of metals, the k-points left errors of up to 4 meV per atom in the mixing energy.", "Neither end member was found to have moments, and the cell was calculated without spin. Another cell, which was started with parallel spins on Ni, gave a mixing energy of 133.6 meV per atom, at x = 0.262.", "The structure is the supercell's average, in Mg2Si's symmetry, and the atoms lie up to 1.80 Å from its sites. A learned potential took the relaxation's first steps, and DFT finished it."]}, "run_times": {"this_property": ["r²SCAN single point, 2 runs (3 atoms): 4 s (5×5×5 k-mesh, spin-polarised) and 4 s (9×9×9 k-mesh) on 4 vCPUs (Intel Xeon).", "r²SCAN relaxation (3 atoms, 7×7×7 k-mesh, 4 steps): 5 s on 4 vCPUs (Intel Xeon).", "r²SCAN single point with band energies, 4 runs (3 atoms, 7×7×7 k-mesh): from 2 s (bands at 8 k-points) to 6 s (bands at 17 k-points) on 4 vCPUs (Intel Xeon), summing to 16 s.", "The learned potential PET-OMat, first guess at the structure, which DFT may not use (3 atoms): 8 s on 4 vCPUs (AMD EPYC).", "r²SCAN single point, 6 runs (3 atoms): from 3 s (1,024 k-points, light settings) to 33 s (2,100 k-points) on 4 vCPUs (Intel Xeon), summing to 54 s.", "r²SCAN single point, 3 runs: from 9 s (3 atoms, 2,100 k-points) to 3.5 min (63 atoms, 100 k-points) on 16 vCPUs, summing to 5.1 min.", "r²SCAN relaxation, 5 runs (3 atoms): from 3 s (7×7×7 k-mesh, 2 steps) to 10 s (18×18×18 k-mesh, 5 steps) on 4 vCPUs (Intel Xeon), summing to 30 s.", "r²SCAN relaxation, 3 runs (63 atoms, 48 k-points, 6 steps): from 2.1 min to 7.6 min (spin-polarised) on 16 vCPUs, summing to 13 min.", "r²SCAN single point with band energies (3 atoms, 11×11×11 k-mesh, bands at 199 k-points): 5 s on 4 vCPUs (Intel Xeon).", "The learned potential PET-OMat, relaxations of the shaken end members, with the choice of their supercell (63 atoms): 19 s on 4 vCPUs (Intel Xeon).", "icet and the learned potential PET-OMat, search for a special quasirandom structure, and its relaxation to start DFT from (63 atoms): 82 s on 4 vCPUs (Intel Xeon).", "Together these used 5.2 vCPU-hours.", "Its runs, timed or not, include those on its pure end members."]}}